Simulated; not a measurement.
{"formula": "FeV3(PO4)6", "space_group": "R3", "property": "band gap and magnetic moments under pressure", "method": {"name": "r²SCAN+U (U = 2.5 eV on Fe and 1 eV on V), from cells of slightly less and more volume with the shape and atoms relaxed, at 0 K", "program": "dft", "known_error": "In our tests of r²SCAN on nine mostly stiff crystals without moments, the gap's dE/d ln V was on average 1.0 eV from the measured one and its dE/dP 7 meV per GPa, though a soft crystal's error per GPa can be many times that, and those tests say nothing of a magnet's slopes."}, "notes": ["The remaining notes are on the crystal's structure and ground state.", "In our tests on oxides, the gap in r²SCAN with a U missed measured ones by 0.5 eV on average, and was about as often too wide as too narrow.", "r²SCAN+U can choose the wrong magnetic order, or give one to a crystal that really has none."], "caution": "Some of these results are doubtful; see the notes after them.", "structure": {"cell": {"a": 8.319, "c": 21.495}, "sites": [["Fe", "3a", 0, 0, 0.0007], ["V", "3a", 0, 0, 0.2222], ["V", "3a", 0, 0, 0.4995], ["V", "3a", 0, 0, 0.7186], ["P", "9b", 0.0499, 0.3868, 0.7762], ["P", "9b", 0.0594, 0.6726, 0.2771], ["O", "9b", -0.0186, 0.8115, 0.5503], ["O", "9b", 0.0638, 0.209, 0.7649], ["O", "9b", 0.07, 0.2199, 0.0554], ["O", "9b", 0.0043, 0.8246, 0.2707], ["O", "9b", 0.1419, 0.4927, 0.1194], ["O", "9b", 0.1828, 0.7419, 0.6169], ["O", "9b", 0.1561, 0.4745, 0.8365], ["O", "9b", 0.1937, 0.7334, 0.3327]], "relaxed_in": "r²SCAN+U (U = 2.5 eV on Fe and 1 eV on V)", "starting_structure": "a calculated one from the Materials Project"}, "values": {"gap_slope_with_pressure_meV_per_GPa": 13.1, "gap_slope_with_log_volume_eV": -0.82, "least_direct_gap_slope_with_log_volume_eV": -0.71, "log_moment_slope_with_log_volume": 0.0, "hydrostatic_bulk_modulus_GPa": 62.7}, "ground_state": {"method": "r²SCAN+U", "program": "dft", "energy_above_hull_meV_per_atom": 38, "band_gap_eV": 1.53, "magnetic_order": "ferromagnetic", "kind_of_order_is_decided_in_this_method": false}, "notes_on_the_results": {"notes": ["With 2% less and more volume (steps of 0.02 in ln V), and the shape and atoms relaxed, in the same magnetic order, the pressure changes by +1.29 and −1.21 GPa, which is a bulk modulus of 62.7 GPa. Each 1% of volume changes a by 0.30% and c by 0.40%.", "The r²SCAN+U gap changes by +14 meV when squeezed and by −19 meV when stretched, so dE/d ln V is −0.82 eV and dE/dP is 13.1 meV per GPa.", "The least direct gap changes by +13 meV when squeezed and by −16 meV when stretched, so its dE/d ln V is −0.71 eV and its dE/dP is 11.3 meV per GPa.", "The integral of the spin density's size, which is 0.15 μB per atom, changes by 0.00% when squeezed and by 0.00% when stretched, so d ln m/d ln V is 0.00. The net moment doesn't change.", "A slope of under 1 eV in the volume is within the method's error, so even its sign is unsure.", "The remaining notes are on the crystal's structure and ground state.", "The magnetic order is undecided, since the lowest states are too close to rank with confidence. The spins lie 8.3 Å or more apart and hardly couple, so they would be paramagnetic at all but the lowest temperatures.", "The gap depends on the order: in r²SCAN+U and on the same k-points, another state, with opposed spins and no net moment, has a gap that is 0.06 eV wider."]}, "run_times": {"this_property": ["r²SCAN+U relaxation in a fixed cell, 5 runs (34 atoms, 98 k-points, spin-polarised): from 62 s (4 steps) to 2.1 min (8 steps) on 16 vCPUs (AMD EPYC), summing to 7.5 min.", "r²SCAN+U single point with band energies, 3 runs (34 atoms, 98 k-points, spin-polarised): from 37 s (bands at 17 k-points) to 50 s (bands at 33 k-points) on 16 vCPUs (AMD EPYC), summing to 2.1 min.", "Together these used 2.6 vCPU-hours."]}}